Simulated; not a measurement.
{"formula": "BaZn3Sn4O12", "space_group": "Im-3", "property": "point defect", "of": {"defect": "Cr on Sn's site"}, "method": {"name": "HSE06 supercell at one k-point, with the atoms held where r²SCAN left them after a search in PBEsol, and corrected for its size", "program": "VASP 6.6.1, with our DFT code for the band gap and the permittivities, and pydefect 0.10.1 for the correction", "known_error": "Twelve levels of V to Ni in five semiconductors, none an oxide or halide, lay 0.2 eV too near the valence band on average and up to 0.75."}, "notes": ["Only the nearest neighbours are listed, so longer bonds may be left out.", "The remaining notes are on the crystal's structure and ground state.", "The gap of an oxide of Zn, Cd, In or tetravalent Sn in r²SCAN is often half the real one."], "caution": "Some of these results are doubtful; see the notes after them.", "structure": {"cell": {"a": 7.794}, "sites": [["Ba", "2a", 0, 0, 0], ["Zn", "6b", 0, 0.5, 0.5], ["Sn", "8c", 0.25, 0.25, 0.25], ["O", "24g", 0, 0.1814, 0.3104]], "relaxed_in": "r²SCAN", "starting_structure": "a calculated one from the Alexandria database"}, "values": {"host_band_gap_eV": 2.95, "stable_charges": [2, 1, 0, -1], "transition_levels": [{"charges": "+2/+1", "above_valence_band_eV": 0.28, "below_conduction_band_eV": 2.67}, {"charges": "+1/0", "above_valence_band_eV": 0.66, "below_conduction_band_eV": 2.29}, {"charges": "0/-1", "above_valence_band_eV": 1.53, "below_conduction_band_eV": 1.43}]}, "ground_state": {"method": "r²SCAN", "program": "our DFT code", "energy_above_hull_meV_per_atom": 79, "magnetic_order": "none"}, "notes_on_the_results": {"notes": ["Charges from +2 to −2 were calculated, in a supercell of 80 atoms whose images lie 11.0 Å apart. There, at one mean-value k-point, away from Γ, VASP relaxed 25 defect structures with PBEsol, and then, with r²SCAN, the best at each charge that the defect held. A relaxation stops, often at its first step in the second functional, once it is predicted to gain under 4 meV more in the first or 8 meV in the second, and that gain is counted. One that runs out of steps may have up to 50 meV left. The size correction (after Kumagai and Oba) uses a static permittivity of 22.", "VASP then ran HSE06 on five of the defect's structures and on the perfect cell, with the atoms held. Those are the states that were stable in r²SCAN or might become so, with any other spin that lay lowest in PBEsol but that neither of the two could hold, and the hybrid hasn't tested any other charge. The valence-band top is the perfect cell's highest level, moved by r²SCAN's step from its k-point to the true top, and the gap of 3.0 eV is HSE06's by our DFT code. These values leave out spin–orbit coupling, which hardly changes the ground state's gap.", "As the Fermi level rises through the gap, the defect's charge goes from +2 to +1, then 0, then −1. (+2/+1) lies 0.28 eV above the valence-band top and 2.67 eV below the conduction-band bottom. (+1/0) lies 0.66 eV above the valence-band top and 2.29 eV below the conduction-band bottom. (0/−1) lies 1.53 eV above the valence-band top and 1.43 eV below the conduction-band bottom.", "Counting from the valence-band top, the study from r²SCAN's energies, in the same gap, has (+2/+1) at 1.17 eV; (+1/0) at 1.42 eV; (0/−1) at 2.05 eV.", "At a charge of +2, it has 6 O at 1.87 Å, where Sn had 6 O at 2.07 Å. At a charge of +1, with one unpaired electron and 78% of the atoms' spin on one Cr, it has 6 O at 1.87 to 1.95 Å, where Sn had 6 O at 2.07 Å. At a charge of 0, with two unpaired electrons and 93% of the atoms' spin on one Cr, it has 6 O at 1.96 Å, where Sn had 6 O at 2.07 Å. At a charge of −1, with three unpaired electrons and 98% of the atoms' spin on one Cr, it has 6 O at 2.03 Å, where Sn had 6 O at 2.07 Å.", "In HSE06 some of the charge is in a band at a charge of −2, so that state is left out.", "At a charge of −2 at least one starting structure didn't settle, or rearranged the whole cell, and is left out. Where Cr has a partly filled d or f shell, its levels are less sure, since its structures and spins come from semilocal functionals, and a hybrid too can misplace such a shell. That near the valence-band top, and at so high a charge, (+2/+1) may not lie in the gap at all, given the error of the correction for the cell's size.", "HSE06 often makes so wide a gap too narrow, by a few tenths of an eV or, in the widest, by over 2 eV, so levels may lie further from one edge or both than is given, and one just inside the true gap may be missed."]}, "run_times": {"this_property": ["Our DFT code, r²SCAN single point (20 atoms, 32 k-points): 7 s on 4 vCPUs (Intel Xeon).", "Our DFT code, HSE06 single point with band energies (20 atoms, 32 k-points, bands at 1 k-point): 53 s on 16 vCPUs (Intel Xeon).", "Our DFT code, r²SCAN single point with band energies (20 atoms, 5×5×5 k-mesh, bands at 4 k-points): 11 s on 4 vCPUs (Intel Xeon).", "Our DFT code, r²SCAN DFPT Γ-point phonons, permittivity and Born charges with their ground state (20 atoms, 4×4×4 k-mesh, further k-points of its own for the field's response): 71 s on 16 vCPUs (Intel Xeon).", "Our DFT code, r²SCAN DFPT Γ-point phonons with their ground state (20 atoms, 256 k-points): 1.7 min on 16 vCPUs (Intel Xeon).", "pydefect, finite-size charge corrections, 25 runs: 1 to 3 s each on 4 vCPUs (AMD EPYC), summing to 43 s.", "Its runs, timed or not, include those on the perfect crystal, and the semilocal search for the defect's structures."]}}